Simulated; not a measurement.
{"formula": "YbSe", "space_group": "Fm-3m", "property": "relaxed structure and ground state", "method": {"name": "vdW-DF3-opt2", "program": "VASP 6.6.1", "in_general": "The crystal is relaxed with density functional theory in VASP, a plane-wave PAW code, using vdW-DF3-opt2, a nonlocal van der Waals functional, with spin. DFT starts from a learned potential's guess (PET-MAD or PET-OMat) where that lies near the starting structure, and from the starting structure too where the guess goes far. A few collinear magnetic orders are tried wherever a moment survives, and the relaxation keeps the starting symmetry unless such an order lowers it. All this is at 0 K, for perfectly ordered crystals, without zero-point energy, spin–orbit coupling or a Hubbard U. VASP gives the energies, forces and stresses, and our own optimiser moves the atoms and the cell, with the stress corrected for the finite cutoff."}, "caution": "Some of these results are doubtful; see the notes after them.", "structure": {"cell": {"a": 5.781}, "sites": [["Yb", "4a", 0, 0, 0], ["Se", "4b", 0.5, 0.5, 0.5]], "relaxed_in": "vdW-DF3-opt2", "starting_structure": "a measured one from the Crystallography Open Database", "before_relaxation": {"space_group": "Fm-3m", "cell": {"a": 5.867}, "sites": [["Yb", "4a", 0, 0, 0], ["Se", "4b", 0.5, 0.5, 0.5]]}}, "values": {"volume_Å3_per_atom": 24.15, "density_g_per_cm3": 8.66, "formation_energy_eV_per_atom": -1.991, "band_gap_eV": 0.0, "magnetic_order": "none"}, "measured": ["Measured at an unlisted temperature: a = 5.867 Å (Wyckoff, Crystal Structures, volume 1, 1963; COD 9008774). The relaxed volume is 4.3% smaller."], "notes_on_the_results": {"notes": ["Relaxed YbSe: space group Fm-3m, 2 atoms in the primitive cell, 24.15 Å³ per atom, 8.66 g/cm³", "Neighbours: Yb has 6 Se at 2.89 Å [YbSe₆ octahedron]. Se has 6 Yb at 2.89 Å.", "Formation energy: −1.991 eV per atom, from fcc Yb (space group Fm-3m) and trigonal Se (space group P3_121).", "Magnetism: no moments. No lower state came from starting with parallel spins.", "Band gap (vdW-DF3-opt2): none, as the valence and conduction bands overlap, by at least 0.17 eV. The density of states at the Fermi level, averaged over about 0.1 eV, is 0.51 per eV per atom. But vdW-DF3-opt2 puts ytterbium's filled 4f states too high, which often closes a gap. The electrons here nearly fill whole bands, so the real crystal may well be a semiconductor."], "on_the_method": {"caveats": ["The density of states at the Fermi level, averaged over about 0.1 eV, is 0.51 per eV per atom. But vdW-DF3-opt2 puts ytterbium's filled 4f states too high, which often closes a gap."]}}, "run_times": {"this_calculation": ["VASP, vdW-DF3-opt2 single point, 3 runs (2 atoms, light settings): from 16 s (9×9×9 k-mesh) to 22 s (9×9×9 k-mesh, spin-polarised) on 16 vCPUs, summing to 55 s.", "The learned potential PET-OMat, finite-difference Hessian to precondition DFT's relaxation, 2 runs (2 atoms): 8 to 9 s each on 4 vCPUs (AMD EPYC).", "VASP, vdW-DF3-opt2 relaxation, 2 runs (2 atoms): 95 s (13×13×13 k-mesh, 3 steps) and 1.9 min (1,024 k-points, 5 steps) on 16 vCPUs (AMD EPYC).", "VASP, vdW-DF3-opt2 single point with band energies (2 atoms, 1,024 k-points, bands at 96 k-points): 47 s on 16 vCPUs (AMD EPYC).", "Together these used 85 vCPU-minutes."]}}